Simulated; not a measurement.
{"material": "amorphous Ta₀.₆Ti₀.₄O₂.₃ on Si", "family": "amorphous insulators on silicon, germanium and other cubic channels", "design": {"channel": "Si", "host": "Ta", "guest": "Ti", "share": 0.4, "nitrogen": 0}, "what": "one periodic stack of amorphous Ta₀.₆Ti₀.₄O₂.₃ and Si(001), with two interfaces", "formula": "Ta20Ti13O92Si88", "method": "A stack is periodic, with two abrupt interfaces on Si(001), and has no native oxide, interlayer, hydrogen or fixed charge. The insulator has just enough extra anions to take the electrons of the faces' cut bonds. The insulator was melted and quenched between the faces by the learned potential PET-MAD, with every mass set to 25 u, under restraints that keep the channel whole, its back bonds free of anions, the anions apart and the film unpolarised. Then r²SCAN relaxed it for up to about eight steps at one k-point, with the channel's inner planes held, and lined up the two sides by the potentials at their atoms. The insulator's edges are medians over 6 cells of the glass alone, which PET-MAD quenched and r²SCAN relaxed. They are from PBE0 with 1/ε∞ of exact exchange, in one snapshot of PET-MAD's zero-point and 300 K vibrations. The channel's edges are HSE06's at r²SCAN's lattice, with the valence edge raised as spin–orbit coupling raises r²SCAN's. The code is our DFT code, but for the channel's lattice and spin–orbit shift and the glass's ε∞, which are VASP's.", "check_against_measurements": {"summary": "This method failed its check, against internal photoemission from one group on 12 channels and photoemission from seven groups on silicon. Between channels, a change in the insulator's conduction edge over the channel's valence edge was 0.68 eV off (root mean square), where 0.5 was allowed and predicting no change gives 0.70. A change of insulator was 0.69 eV off for electrons, against 0.64, and 0.87 for holes, against 0.92. Without silica, both were about twice as far off as predicting no change. Against internal photoemission, the conduction edges of insulators other than silica lay 0.5 eV too low on silicon, on average, and 0.5 eV too high on germanium. Barriers for holes were 0.7 eV too high on average, and Al₂O₃'s and HfO₂'s on silicon 0.9 to 2.3 eV too high. Nine of the alloy channels weren't compared, SiGe among them. The channel's gap, which the barrier for electrons subtracts, is unchecked, as are the density, the permittivity and the bonds.", "properties": {}}, "caveats": ["The potential feels no long-range field, and it sets where the ions near the interface end up, and so the interface's dipole. Melting eight pairs again in r²SCAN moved their mean barriers by up to 0.7 eV, and the standard errors leave that out.", "A stack has a gap if r²SCAN gives it over 0.3 eV at its one k-point. The others are averaged in, and the mean is unsound if they are the majority.", "By our own rule, a cell is partly crystallised if its cations' strongest Bragg peak is over half a perfect crystal's. Glassy ones have 0.15 to 0.4 of it, and some lie between.", "The hybrid's gaps of these glasses can miss those of real films by about 2 eV either way. Silica's is 9.9 eV against a measured 8.9 (Afanas'ev and Stesmans, 2000)."], "against_photoemission": "This very pair wasn't compared. In the check's Ta₂O₅ on Si, the barrier for holes is 0.53 eV above one group's measured value. This design may miss by another amount.", "this_stack": {"electron_barrier_ev": 0.3, "hole_barrier_ev": 3.886, "r2scan_gap_at_one_k_point_ev": 0.184}, "mean_of_all_stacks": {"electron_barrier_ev": 0.389, "hole_barrier_ev": 3.796, "percent_with_a_gap": 50.0}, "partly_crystallised": false, "strongest_bragg_peak_of_the_cations": 0.222, "mean_atom_of_the_channel_faces": {"bonds_to_insulator_anions": 2.0, "bonds_to_insulator_cations": 0.0, "bonds_along_the_face": 0.0, "share_with_under_four_bonds": 0.0}, "largest_force_left_ev_angstrom": 0.158, "quench_ps": 13.8, "structure_from_learned_potential": {"lattice_angstrom": [[10.88, 0.0, 0.0], [0.0, 10.88, 0.0], [0.0, 0.0, 31.282]], "sites_fractional": [["Si", 0.018, 0.0253, 0.4387], ["Si", 0.2132, 0.2403, 0.4359], ["Si", 0.9852, 0.472, 0.4345], ["Si", 0.2801, 0.7653, 0.4369], ["Si", 0.4674, 0.9834, 0.4316], ["Si", 0.7731, 0.2745, 0.4376], ["Si", 0.5089, 0.5331, 0.4381], ["Si", 0.7256, 0.7288, 0.4409], ["Si", 0.1158, 0.3705, 0.3867], ["Si", 0.3609, 0.1301, 0.3921], ["Si", 0.1251, 0.8741, 0.3967], ["Si", 0.3798, 0.6322, 0.3885], ["Si", 0.6201, 0.3797, 0.3968], ["Si", 0.8742, 0.127, 0.3933], ["Si", 0.6233, 0.8741, 0.3941], ["Si", 0.8724, 0.6242, 0.396], ["Si", 0.9942, 0.2446, 0.3457], ["Si", 0.2444, 0.9978, 0.3487], ["Si", 0.9989, 0.7499, 0.3513], ["Si", 0.2501, 0.5006, 0.3481], ["Si", 0.4987, 0.2515, 0.3507], ["Si", 0.7492, 0.9996, 0.35], ["Si", 0.5046, 0.754, 0.3465], ["Si", 0.7478, 0.4999, 0.3502], ["Si", 0.125, 0.125, 0.3043], ["Si", 0.375, 0.375, 0.3043], ["Si", 0.125, 0.625, 0.3043], ["Si", 0.375, 0.875, 0.3043], ["Si", 0.625, 0.125, 0.3043], ["Si", 0.875, 0.375, 0.3043], ["Si", 0.625, 0.625, 0.3043], ["Si", 0.875, 0.875, 0.3043], ["Si", 0.0, 0.0, 0.2608], ["Si", 0.25, 0.25, 0.2608], ["Si", 0.0, 0.5, 0.2608], ["Si", 0.25, 0.75, 0.2608], ["Si", 0.5, 0.0, 0.2608], ["Si", 0.75, 0.25, 0.2608], ["Si", 0.5, 0.5, 0.2608], ["Si", 0.75, 0.75, 0.2608], ["Si", 0.125, 0.375, 0.2174], ["Si", 0.375, 0.125, 0.2174], ["Si", 0.125, 0.875, 0.2174], ["Si", 0.375, 0.625, 0.2174], ["Si", 0.625, 0.375, 0.2174], ["Si", 0.875, 0.125, 0.2174], ["Si", 0.625, 0.875, 0.2174], ["Si", 0.875, 0.625, 0.2174], ["Si", 0.0, 0.25, 0.1739], ["Si", 0.25, 0.0, 0.1739], ["Si", 0.0, 0.75, 0.1739], ["Si", 0.25, 0.5, 0.1739], ["Si", 0.5, 0.25, 0.1739], ["Si", 0.75, 0.0, 0.1739], ["Si", 0.5, 0.75, 0.1739], ["Si", 0.75, 0.5, 0.1739], ["Si", 0.125, 0.125, 0.1304], ["Si", 0.375, 0.375, 0.1304], ["Si", 0.125, 0.625, 0.1304], ["Si", 0.375, 0.875, 0.1304], ["Si", 0.625, 0.125, 0.1304], ["Si", 0.875, 0.375, 0.1304], ["Si", 0.625, 0.625, 0.1304], ["Si", 0.875, 0.875, 0.1304], ["Si", 0.001, 0.9989, 0.0898], ["Si", 0.2504, 0.2508, 0.086], ["Si", 0.0028, 0.4979, 0.0851], ["Si", 0.254, 0.7464, 0.086], ["Si", 0.4989, 0.9991, 0.0853], ["Si", 0.7473, 0.2509, 0.0871], ["Si", 0.4975, 0.5008, 0.0868], ["Si", 0.7512, 0.7455, 0.0864], ["Si", 0.1292, 0.3757, 0.0401], ["Si", 0.372, 0.1231, 0.0415], ["Si", 0.1237, 0.8741, 0.047], ["Si", 0.3782, 0.624, 0.0402], ["Si", 0.6147, 0.3681, 0.0438], ["Si", 0.8771, 0.1234, 0.0477], ["Si", 0.6189, 0.8648, 0.0431], ["Si", 0.8755, 0.6192, 0.0413], ["Si", 0.0172, 0.223, 0.0026], ["Si", 0.2215, 0.0149, 0.0021], ["Si", 0.984, 0.7732, 0.0026], ["Si", 0.2754, 0.4827, 0.9952], ["Si", 0.4747, 0.2645, 0.9962], ["Si", 0.7731, 0.9727, 0.0092], ["Si", 0.5231, 0.7231, 0.9933], ["Si", 0.7229, 0.5082, 0.0026], ["Ti", 0.8644, 0.8883, 0.5217], ["O", 0.7601, 0.2996, 0.7509], ["Ta", 0.5186, 0.1597, 0.8923], ["O", 0.4029, 0.421, 0.8108], ["Ta", 0.4057, 0.0439, 0.7851], ["O", 0.3331, 0.5903, 0.7598], ["O", 0.2438, 0.7658, 0.8949], ["Ta", 0.2573, 0.7321, 0.6817], ["O", 0.2112, 0.1208, 0.6678], ["O", 0.198, 0.6864, 0.6139], ["O", 0.4013, 0.6469, 0.6702], ["O", 0.1762, 0.4548, 0.7874], ["O", 0.8176, 0.026, 0.7538], ["Ti", 0.2466, 0.5871, 0.8173], ["O", 0.0264, 0.1766, 0.7373], ["Ti", 0.561, 0.5788, 0.6911], ["Ta", 0.438, 0.7402, 0.7724], ["O", 0.701, 0.4871, 0.7134], ["Ta", 0.2947, 0.0327, 0.6221], ["O", 0.5971, 0.31, 0.8721], ["O", 0.1155, 0.4522, 0.6322], ["O", 0.5267, 0.1984, 0.9527], ["O", 0.5471, 0.2533, 0.5493], ["O", 0.4624, 0.4371, 0.7131], ["O", 0.4857, 0.7578, 0.9442], ["O", 0.3752, 0.8775, 0.4513], ["O", 0.6227, 0.3635, 0.6391], ["O", 0.4382, 0.9966, 0.898], ["O", 0.2967, 0.945, 0.827], ["O", 0.17, 0.0697, 0.8912], ["O", 0.9892, 0.3064, 0.879], ["O", 0.9566, 0.8454, 0.6362], ["Ta", 0.1465, 0.8947, 0.7905], ["O", 0.1623, 0.7266, 0.8071], ["Ti", 0.4557, 0.3934, 0.8652], ["O", 0.4789, 0.1307, 0.8265], ["O", 0.9446, 0.5352, 0.7315], ["O", 0.7407, 0.8205, 0.5884], ["Ta", 0.4875, 0.2816, 0.6084], ["O", 0.9386, 0.3647, 0.7938], ["Ta", 0.5733, 0.0661, 0.6775], ["O", 0.9898, 0.8217, 0.553], ["O", 0.8377, 0.7949, 0.8077], ["Ta", 0.7918, 0.7718, 0.6483], ["O", 0.9337, 0.062, 0.9062], ["O", 0.1301, 0.6267, 0.6938], ["O", 0.6712, 0.0689, 0.878], ["O", 0.1826, 0.9655, 0.5835], ["O", 0.2494, 0.3314, 0.4743], ["O", 0.724, 0.2129, 0.4826], ["O", 0.7776, 0.5698, 0.804], ["Ti", 0.4859, 0.6854, 0.8892], ["O", 0.4537, 0.5303, 0.8996], ["Ti", 0.0881, 0.828, 0.6013], ["O", 0.9855, 0.6815, 0.8749], ["O", 0.2475, 0.6777, 0.4767], ["O", 0.3448, 0.2206, 0.7579], ["Ta", 0.8768, 0.1826, 0.77], ["Ta", 0.6208, 0.9518, 0.5925], ["O", 0.1322, 0.2238, 0.8226], ["O", 0.2668, 0.9468, 0.9587], ["O", 0.9455, 0.2727, 0.9616], ["O", 0.4031, 0.6825, 0.8308], ["Ta", 0.34, 0.4074, 0.7518], ["Ta", 0.8964, 0.404, 0.9214], ["O", 0.8011, 0.822, 0.8959], ["O", 0.2068, 0.3522, 0.7131], ["O", 0.3847, 0.4187, 0.6104], ["Ta", 0.1178, 0.6425, 0.9133], ["O", 0.7448, 0.0169, 0.5424], ["Ti", 0.0303, 0.1286, 0.8612], ["O", 0.5016, 0.8911, 0.7908], ["Ta", 0.7855, 0.9847, 0.9095], ["Ta", 0.6131, 0.1221, 0.5178], ["O", 0.0298, 0.8688, 0.7463], ["Ta", 0.1933, 0.1811, 0.7224], ["Ti", 0.2442, 0.5037, 0.4891], ["O", 0.4537, 0.9553, 0.6307], ["O", 0.7182, 0.0216, 0.9635], ["O", 0.0538, 0.7438, 0.958], ["O", 0.5279, 0.069, 0.4695], ["O", 0.1665, 0.5157, 0.8644], ["O", 0.3756, 0.3733, 0.9837], ["O", 0.0761, 0.5106, 0.4726], ["O", 0.8782, 0.8761, 0.9913], ["O", 0.6353, 0.6867, 0.8682], ["O", 0.6274, 0.1152, 0.6116], ["Ti", 0.2413, 0.5178, 0.6025], ["O", 0.7804, 0.7868, 0.4858], ["O", 0.4193, 0.4995, 0.4772], ["O", 0.3491, 0.1671, 0.5913], ["O", 0.6296, 0.6181, 0.9882], ["O", 0.3748, 0.2651, 0.8876], ["O", 0.7026, 0.1679, 0.69], ["O", 0.949, 0.9748, 0.4821], ["O", 0.891, 0.3654, 0.6713], ["O", 0.0472, 0.9722, 0.8279], ["O", 0.8952, 0.6186, 0.6444], ["Ti", 0.8641, 0.8629, 0.7558], ["O", 0.8779, 0.3758, 0.4514], ["O", 0.4571, 0.1911, 0.6622], ["O", 0.2293, 0.0304, 0.757], ["O", 0.669, 0.9198, 0.6573], ["O", 0.2332, 0.5587, 0.9533], ["O", 0.1194, 0.1302, 0.4526], ["O", 0.6537, 0.6578, 0.652], ["O", 0.8055, 0.7862, 0.7089], ["O", 0.5639, 0.6797, 0.7391], ["O", 0.6197, 0.6277, 0.4539], ["Ta", 0.2774, 0.942, 0.8975], ["O", 0.2233, 0.5024, 0.5469], ["Ti", 0.0752, 0.374, 0.8284], ["Ti", 0.822, 0.4707, 0.7629], ["Ti", 0.7304, 0.3376, 0.6838], ["O", 0.8835, 0.1451, 0.8267], ["O", 0.214, 0.8824, 0.657], ["O", 0.5163, 0.984, 0.5467], ["O", 0.0101, 0.5119, 0.9389], ["Ta", 0.8139, 0.6764, 0.8547], ["O", 0.4953, 0.0379, 0.7298], ["Ta", 0.9943, 0.5124, 0.6733], ["O", 0.1196, 0.1191, 0.9892], ["O", 0.3117, 0.8111, 0.7366], ["O", 0.7629, 0.4319, 0.9608], ["O", 0.8214, 0.5132, 0.8818]]}, "structure_after_r2scan": {"lattice_angstrom": [[10.88, 0.0, 0.0], [0.0, 10.88, 0.0], [0.0, 0.0, 31.282]], "sites_fractional": [["Si", 0.0205, 0.0274, 0.4347], ["Si", 0.2162, 0.2384, 0.4318], ["Si", 0.9869, 0.4702, 0.4326], ["Si", 0.2806, 0.7625, 0.4354], ["Si", 0.4675, 0.9806, 0.4307], ["Si", 0.7752, 0.2745, 0.4353], ["Si", 0.5118, 0.5325, 0.4355], ["Si", 0.7262, 0.7284, 0.4378], ["Si", 0.1166, 0.3706, 0.3849], ["Si", 0.3646, 0.1281, 0.391], ["Si", 0.1259, 0.8719, 0.396], ["Si", 0.3803, 0.6315, 0.3873], ["Si", 0.6214, 0.3787, 0.3958], ["Si", 0.8743, 0.1276, 0.3916], ["Si", 0.624, 0.875, 0.3934], ["Si", 0.8745, 0.624, 0.3953], ["Si", 0.9945, 0.245, 0.3445], ["Si", 0.2452, 0.9969, 0.3482], ["Si", 0.9993, 0.7497, 0.3504], ["Si", 0.2507, 0.5008, 0.3472], ["Si", 0.5001, 0.2511, 0.3497], ["Si", 0.7491, 0.9995, 0.349], ["Si", 0.5049, 0.7544, 0.3458], ["Si", 0.7488, 0.4999, 0.3497], ["Si", 0.125, 0.125, 0.3043], ["Si", 0.375, 0.375, 0.3043], ["Si", 0.125, 0.625, 0.3043], ["Si", 0.375, 0.875, 0.3043], ["Si", 0.625, 0.125, 0.3043], ["Si", 0.875, 0.375, 0.3043], ["Si", 0.625, 0.625, 0.3043], ["Si", 0.875, 0.875, 0.3043], ["Si", 0.0, 0.0, 0.2608], ["Si", 0.25, 0.25, 0.2608], ["Si", 0.0, 0.5, 0.2608], ["Si", 0.25, 0.75, 0.2608], ["Si", 0.5, 0.0, 0.2608], ["Si", 0.75, 0.25, 0.2608], ["Si", 0.5, 0.5, 0.2608], ["Si", 0.75, 0.75, 0.2608], ["Si", 0.125, 0.375, 0.2174], ["Si", 0.375, 0.125, 0.2174], ["Si", 0.125, 0.875, 0.2174], ["Si", 0.375, 0.625, 0.2174], ["Si", 0.625, 0.375, 0.2174], ["Si", 0.875, 0.125, 0.2174], ["Si", 0.625, 0.875, 0.2174], ["Si", 0.875, 0.625, 0.2174], ["Si", 0.0, 0.25, 0.1739], ["Si", 0.25, 0.0, 0.1739], ["Si", 0.0, 0.75, 0.1739], ["Si", 0.25, 0.5, 0.1739], ["Si", 0.5, 0.25, 0.1739], ["Si", 0.75, 0.0, 0.1739], ["Si", 0.5, 0.75, 0.1739], ["Si", 0.75, 0.5, 0.1739], ["Si", 0.125, 0.125, 0.1304], ["Si", 0.375, 0.375, 0.1304], ["Si", 0.125, 0.625, 0.1304], ["Si", 0.375, 0.875, 0.1304], ["Si", 0.625, 0.125, 0.1304], ["Si", 0.875, 0.375, 0.1304], ["Si", 0.625, 0.625, 0.1304], ["Si", 0.875, 0.875, 0.1304], ["Si", 0.0002, 0.0001, 0.0899], ["Si", 0.2495, 0.2527, 0.0858], ["Si", 0.0031, 0.4993, 0.0847], ["Si", 0.2528, 0.7474, 0.0857], ["Si", 0.4991, 0.9998, 0.0856], ["Si", 0.748, 0.251, 0.0871], ["Si", 0.4986, 0.5013, 0.0866], ["Si", 0.7507, 0.7467, 0.0866], ["Si", 0.1288, 0.3773, 0.0388], ["Si", 0.3746, 0.1267, 0.0418], ["Si", 0.1228, 0.8774, 0.0465], ["Si", 0.3796, 0.6268, 0.0397], ["Si", 0.6197, 0.3713, 0.0432], ["Si", 0.8796, 0.1263, 0.0471], ["Si", 0.6202, 0.867, 0.0427], ["Si", 0.8768, 0.6244, 0.041], ["Si", 0.0187, 0.224, 0.001], ["Si", 0.2227, 0.0207, 0.0036], ["Si", 0.9813, 0.7804, 0.0019], ["Si", 0.2802, 0.4824, 0.9958], ["Si", 0.4783, 0.2691, 0.9973], ["Si", 0.7732, 0.9776, 0.0095], ["Si", 0.5267, 0.725, 0.9933], ["Si", 0.7267, 0.5138, 0.0023], ["Ti", 0.8682, 0.8904, 0.5172], ["O", 0.7909, 0.3029, 0.7513], ["Ta", 0.548, 0.1571, 0.8952], ["O", 0.4678, 0.426, 0.8067], ["Ta", 0.4373, 0.0426, 0.7871], ["O", 0.3547, 0.6031, 0.7592], ["O", 0.2433, 0.7752, 0.8959], ["Ta", 0.2976, 0.7273, 0.6983], ["O", 0.2388, 0.1094, 0.6721], ["O", 0.1965, 0.6771, 0.5978], ["O", 0.4348, 0.6573, 0.6754], ["O", 0.2204, 0.4468, 0.7915], ["O", 0.8505, 0.0308, 0.7531], ["Ti", 0.2599, 0.5948, 0.8183], ["O", 0.0574, 0.1836, 0.7386], ["Ti", 0.5952, 0.5907, 0.6959], ["Ta", 0.4778, 0.7406, 0.7824], ["O", 0.7318, 0.4898, 0.7129], ["Ta", 0.3203, 0.0169, 0.6273], ["O", 0.645, 0.3009, 0.8753], ["O", 0.1322, 0.443, 0.6291], ["O", 0.5371, 0.205, 0.9539], ["O", 0.5563, 0.2508, 0.5502], ["O", 0.4954, 0.4455, 0.7133], ["O", 0.4954, 0.7602, 0.9426], ["O", 0.3755, 0.8749, 0.45], ["O", 0.6477, 0.3618, 0.637], ["O", 0.4535, 0.0059, 0.9014], ["O", 0.3245, 0.9454, 0.8301], ["O", 0.1891, 0.0753, 0.8929], ["O", 0.0105, 0.3083, 0.8795], ["O", 0.9829, 0.8444, 0.6322], ["Ta", 0.176, 0.9018, 0.7938], ["O", 0.1722, 0.7283, 0.8065], ["Ti", 0.5124, 0.3925, 0.8628], ["O", 0.5116, 0.1287, 0.828], ["O", 0.9812, 0.5351, 0.7295], ["O", 0.761, 0.8235, 0.5889], ["Ta", 0.5051, 0.281, 0.6092], ["O", 0.9727, 0.3687, 0.7934], ["Ta", 0.6054, 0.0692, 0.6795], ["O", 0.9989, 0.8225, 0.5459], ["O", 0.8651, 0.8001, 0.8065], ["Ta", 0.8217, 0.7794, 0.6478], ["O", 0.9494, 0.0522, 0.9064], ["O", 0.165, 0.6252, 0.6876], ["O", 0.694, 0.0554, 0.8812], ["O", 0.21, 0.9492, 0.5888], ["O", 0.2571, 0.3293, 0.4697], ["O", 0.7226, 0.2106, 0.4798], ["O", 0.8101, 0.5748, 0.7999], ["Ti", 0.5125, 0.678, 0.8902], ["O", 0.4952, 0.5215, 0.9009], ["Ti", 0.1005, 0.8155, 0.5916], ["O", 0.9999, 0.6828, 0.8732], ["O", 0.2493, 0.6734, 0.475], ["O", 0.3794, 0.225, 0.7594], ["Ta", 0.9065, 0.1871, 0.7706], ["Ta", 0.64, 0.9546, 0.5935], ["O", 0.1551, 0.2224, 0.8249], ["O", 0.2769, 0.949, 0.9613], ["O", 0.9449, 0.2717, 0.9595], ["O", 0.4124, 0.6775, 0.8367], ["Ta", 0.3792, 0.4102, 0.7534], ["Ta", 0.8998, 0.406, 0.9202], ["O", 0.8077, 0.8106, 0.897], ["O", 0.2446, 0.3555, 0.714], ["O", 0.4024, 0.4169, 0.6093], ["Ta", 0.1278, 0.6464, 0.9152], ["O", 0.7528, 0.0171, 0.5396], ["Ti", 0.0444, 0.1328, 0.8648], ["O", 0.5381, 0.8924, 0.7976], ["Ta", 0.8034, 0.9717, 0.9153], ["Ta", 0.6173, 0.1194, 0.5163], ["O", 0.0686, 0.8773, 0.746], ["Ta", 0.2249, 0.1862, 0.7246], ["Ti", 0.2492, 0.4975, 0.4862], ["O", 0.487, 0.9526, 0.6342], ["O", 0.7176, 0.0303, 0.9643], ["O", 0.0544, 0.7453, 0.9579], ["O", 0.5246, 0.0623, 0.4707], ["O", 0.1815, 0.5239, 0.8649], ["O", 0.3784, 0.3738, 0.9817], ["O", 0.0807, 0.506, 0.4704], ["O", 0.8765, 0.8832, 0.985], ["O", 0.6472, 0.6881, 0.8585], ["O", 0.6527, 0.1165, 0.6124], ["Ti", 0.2521, 0.5136, 0.5976], ["O", 0.782, 0.7879, 0.4829], ["O", 0.4231, 0.4979, 0.4748], ["O", 0.3717, 0.1568, 0.598], ["O", 0.6318, 0.62, 0.9859], ["O", 0.4157, 0.2746, 0.8826], ["O", 0.7351, 0.1719, 0.69], ["O", 0.949, 0.979, 0.4783], ["O", 0.9143, 0.3704, 0.6682], ["O", 0.0703, 0.9778, 0.829], ["O", 0.9193, 0.6213, 0.6426], ["Ti", 0.9017, 0.8697, 0.7554], ["O", 0.8798, 0.3743, 0.45], ["O", 0.4893, 0.1928, 0.6655], ["O", 0.2595, 0.0405, 0.7618], ["O", 0.7056, 0.9266, 0.6584], ["O", 0.242, 0.5603, 0.9528], ["O", 0.1217, 0.1304, 0.4496], ["O", 0.6813, 0.6668, 0.6551], ["O", 0.8448, 0.7924, 0.7087], ["O", 0.5988, 0.6811, 0.7464], ["O", 0.6212, 0.628, 0.4517], ["Ta", 0.293, 0.9466, 0.9012], ["O", 0.2331, 0.4766, 0.5443], ["Ti", 0.1026, 0.3726, 0.8307], ["Ti", 0.857, 0.4722, 0.7607], ["Ti", 0.7561, 0.3417, 0.6811], ["O", 0.905, 0.1505, 0.8275], ["O", 0.2737, 0.864, 0.6654], ["O", 0.528, 0.9839, 0.5499], ["O", 0.0154, 0.5125, 0.937], ["Ta", 0.8346, 0.6796, 0.8522], ["O", 0.5309, 0.0368, 0.7331], ["Ta", 0.0222, 0.5159, 0.6701], ["O", 0.1215, 0.1211, 0.9864], ["O", 0.3504, 0.8255, 0.7503], ["O", 0.7707, 0.4445, 0.959], ["O", 0.8325, 0.5147, 0.8781]]}, "definitions": "The barrier for holes is the channel's valence edge less the insulator's, and that for electrons is the insulator's conduction edge less the channel's. By our own rule, the glass's valence edge passes over one filled level for every 20 anions, which in oxides usually puts it 0.2 to 0.7 eV under the highest, and with nitrogen can put it further. Its conduction edge passes over up to as many empty levels that are spread over fewer than ten atoms.", "run_times": ["r²SCAN and HSE06 on the channel's crystal in our DFT code (8 atoms): 26 s on 16 vCPUs (Intel Xeon).", "melt, quench and vibrations of the glass with PET-MAD, 6 runs (99 atoms): 1,526 to 2,087 s each on 4 vCPUs (AMD EPYC).", "r²SCAN relaxation of the glass in our DFT code, 6 runs (99 atoms): 142 to 1,364 s each on 16 vCPUs (AMD EPYC, Intel Xeon).", "levels of the glass in our DFT code, once with HSE06 and twice with dielectric-dependent PBE0, 6 runs (99 atoms): 264 to 452 s each on 16 vCPUs (AMD EPYC, Intel Xeon).", "melt and quench of the insulator on the channel with PET-MAD, 10 runs (213 atoms): 914 to 1,287 s each on 16 vCPUs (AMD EPYC, Intel Xeon).", "r²SCAN relaxation of the stack in our DFT code, 10 runs (213 atoms): 122 to 420 s each on 16 vCPUs (AMD EPYC, Intel Xeon)."]}